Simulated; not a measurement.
{"formula": "Li2CaTa2O7", "space_group": "I4/mmm", "property": "electric field gradients and quadrupole couplings", "method": {"name": "r²SCAN", "program": "dft", "known_error": "In our tests on 74 crystals, 83 quadrupole couplings of various elements lay typically 10% from the measured ones, and within 25% four times in five, though small ones can be far off."}, "notes": ["The gradients are for atoms at rest. Vzz is the tensor's principal value of largest size. A coupling is the size of eQVzz/h, for the isotope's tabulated quadrupole moment Q (Stone, IAEA, INDC(NDS)-0833, 2021). A site's number counts its element's sites in the structure's order.", "Spin–orbit coupling is left out, which can move the gradients at and beside Ta. In our tests it moved some heavy elements' by next to nothing, and Bi's in Bi₂Se₃ by over half.", "The remaining notes are on the crystal's structure and ground state.", "A real form can lie above another if it is made at high pressure or temperature. DFT can also misrank two forms, as r²SCAN puts rutile above anatase, and hcp Co above bcc.", "The gap in r²SCAN is typically 20 to 30% too narrow, by our tests."], "caution": "The crystal's structure or ground state is in some doubt; see the notes after the results.", "structure": {"cell": {"a": 3.922, "c": 18.187}, "sites": [["Li", "4d", 0, 0.5, 0.25], ["Ca", "2a", 0, 0, 0], ["Ta", "4e", 0, 0, 0.387], ["O", "2b", 0, 0, 0.5], ["O", "4e", 0, 0, 0.2835], ["O", "8g", 0, 0.5, 0.1006]], "relaxed_in": "r²SCAN", "starting_structure": "a calculated one from the Materials Project"}, "values": {"sites": {"Li": {"Vzz_1e21_V_per_m2": 0.24, "asymmetry": 0.0, "Vzz_axis": "along c", "isotope": "7Li", "quadrupole_coupling_size_MHz": 0.235, "highest_NQR_line_MHz": 0.118}, "Ca": {"Vzz_1e21_V_per_m2": 0.121, "asymmetry": 0.0, "isotope": "43Ca", "quadrupole_coupling_size_MHz": 0.119, "highest_NQR_line_MHz": 0.025}, "Ta": {"Vzz_1e21_V_per_m2": -13.6, "asymmetry": 0.0, "isotope": "181Ta", "quadrupole_coupling_size_MHz": 1039, "highest_NQR_line_MHz": 223}, "O1": {"Vzz_1e21_V_per_m2": 1.3, "asymmetry": 0.0, "isotope": "17O", "quadrupole_coupling_size_MHz": 0.807, "highest_NQR_line_MHz": 0.242}, "O2": {"Vzz_1e21_V_per_m2": -2.28, "asymmetry": 0.0, "isotope": "17O", "quadrupole_coupling_size_MHz": 1.41, "highest_NQR_line_MHz": 0.423}, "O3": {"Vzz_1e21_V_per_m2": 1.85, "asymmetry": 0.75, "isotope": "17O", "quadrupole_coupling_size_MHz": 1.14, "highest_NQR_line_MHz": 0.315}}}, "ground_state": {"method": "r²SCAN", "program": "dft", "energy_above_hull_meV_per_atom": 31, "magnetic_order": "none"}, "notes_on_the_results": {"notes": ["The remaining notes are on the crystal's structure and ground state.", "The crystal lies 31 meV per atom above another structure of this formula, one from the Materials Project in space group Pnma."]}, "run_times": {"this_property": ["r²SCAN single point with electric field gradients (12 atoms, 256 k-points): 9 s on 4 vCPUs (AMD EPYC)."]}}